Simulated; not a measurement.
{"formula": "BaLaMgSbO6", "space_group": "F-43m", "property": "refractive index and optical absorption", "method": {"name": "r²SCAN by independent particles, moved to HSE06's gap, without excitons, local fields, phonons or spin–orbit coupling", "program": "dft", "known_error": "In our tests on 54 crystals with direct gaps over 1.2 eV, it missed the refractive index measured below the gap by 3% on average, while Abbe numbers were about a quarter too high, and absorption near the edge was often only half the measured."}, "notes": ["If p, d or f levels of Sb form a band edge, spin–orbit coupling mixes them, which can brighten a weak or forbidden transition, though not one that parity forbids. r²SCAN misplaces the f levels of La, so the transitions from or to them are unreliable.", "The remaining notes are on the crystal's structure and ground state.", "The gap in r²SCAN is typically 20 to 30% too narrow, by our tests."], "caution": "The crystal's structure or ground state is in some doubt; see the notes after the results.", "values": {"refractive_index_at_long_wavelengths": 1.96, "electronic_permittivity": 3.85, "refractive_index_at_589_nm": 2.0, "abbe_number": 42, "onset_of_direct_absorption_at_1_per_μm_eV": 5.26, "onset_above_band_gap_eV": 0.02, "onset_of_direct_absorption_at_10_per_μm_eV": 5.4, "direct_absorption_at_589_nm_per_μm": 0, "efficiency_of_an_ideal_solar_cell_0.5_μm_thick_by_direct_absorption_percent": 0.0}, "structure": {"cell": {"a": 8.038}, "sites": [["Ba", "4a", 0, 0, 0], ["La", "4b", 0.5, 0.5, 0.5], ["Mg", "4c", 0.25, 0.25, 0.25], ["Sb", "4d", 0.75, 0.75, 0.75], ["O", "24g", 0.5048, 0.25, 0.25]], "relaxed_in": "r²SCAN", "starting_structure": "a calculated one from the Alexandria database"}, "ground_state": {"method": "r²SCAN", "program": "dft", "energy_above_hull_meV_per_atom": 50, "magnetic_order": "none"}, "notes_on_the_results": {"notes": ["Every transition is moved up by 1.27 eV, which makes the least direct gap 5.24 eV, as in HSE06. That is also its band gap.", "The transition across r²SCAN's least direct gap, at Γ, is forbidden or nearly so: its Kane energy 2|p|²/m is under 0.01 eV. The first transition at that point whose mean Kane energy is 1 eV or more lies 0.86 eV higher.", "Up to 12 eV, the mean ε₂, smoothed, has peaks of 1.4 at 5.6 eV, 5.2 at 7.9 eV and 4.4 at 11.7 eV.", "The onsets share the error of HSE06's gap. In our tests on crystals other than halides to which it gave 4 to 6 eV, HSE06 missed 14 measured band gaps by 0.4 eV on average, nearly always too narrow, and 28 edges of absorption by as much, either way.", "The remaining notes are on the crystal's structure and ground state.", "The crystal lies 50 meV per atom above another structure of this formula, one from our own calculations in space group P2_1/m."]}, "run_times": {"this_property": ["HSE06 single point (10 atoms, 4×4×4 k-mesh): 14 s on 16 vCPUs (AMD EPYC).", "r²SCAN single point with independent-particle optics, 2 runs (10 atoms, 5×5×5 k-mesh): 9 s (1 k-point for the optics, 35 empty bands) and 99 s (47 empty bands) on 4 vCPUs (AMD EPYC).", "Together these used 11 vCPU-minutes."]}}